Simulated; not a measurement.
{"formula": "C16H12N2O5Zn", "space_group": "P2_1", "property": "Bader charges", "method": {"name": "r²SCAN+rVV10, with Bader's analysis of the density", "program": "our DFT code", "known_error": "In our tests on over 100 crystals, our DFT code's and VASP's mean charges of an element differed by 0.01 e in the median, and by about 0.3 e at most, in perchlorates, where our DFT code's match a calculation with all the electrons."}, "notes": ["Sites are numbered by element in the order of the structure's list, and are given only where an element's atoms differ by 0.05 e or more.", "A Bader charge is not an oxidation state: in a salt it's usually smaller, and in an alloy it also counts how the atoms share the space.", "Our own script averages the atoms' charges, and gives any maximum of the density on a bond between two like atoms of a non-metal or metalloid to those atoms.", "The remaining notes are on the crystal's structure and ground state.", "The gap in r²SCAN+rVV10 is typically 20 to 30% too narrow, by our tests."], "caution": "The crystal's structure or ground state is in some doubt; see the notes after the results.", "structure": {"cell": {"a": 10.053, "b": 6.975, "c": 9.998, "beta": 93.51}, "sites": [["N", "2a", 0.1088, -0.0054, 0.1508], ["N", "2a", 0.3464, 0.9826, 0.0421], ["H", "2a", -0.0928, -0.004, 0.7295], ["H", "2a", 0.0001, 0.5011, 0.6841], ["H", "2a", 0.1291, 0.3199, 0.5822], ["H", "2a", 0.189, 0.6582, 0.5739], ["H", "2a", 0.2224, 0.497, 0.0681], ["H", "2a", 0.2212, 0.4981, 0.8152], ["H", "2a", 0.1269, 0.9838, 0.6271], ["H", "2a", 0.422, 0.4619, 0.1863], ["H", "2a", 0.4504, 0.4727, 0.9369], ["H", "2a", 0.3771, 0.9687, 0.6577], ["H", "2a", 0.5047, 0.8464, 0.3613], ["H", "2a", 0.476, 0.5623, 0.6143], ["Zn", "2a", 0.3056, 0.9843, 0.2456], ["C", "2a", 0.0067, 0.4975, 0.7927], ["C", "2a", -0.0087, -0.0073, 0.9324], ["C", "2a", -0.0004, -0.0098, 0.7906], ["C", "2a", 0.1305, 0.4956, 0.0051], ["C", "2a", 0.1296, 0.497, 0.8673], ["C", "2a", 0.1092, -0.0087, 0.0162], ["C", "2a", 0.1938, 0.3723, 0.5074], ["C", "2a", 0.2275, 0.5569, 0.5028], ["C", "2a", 0.1198, 0.9837, 0.7351], ["C", "2a", 0.2412, 0.2252, 0.4154], ["C", "2a", 0.236, 0.9853, 0.958], ["C", "2a", 0.3226, 0.6464, 0.4116], ["C", "2a", 0.2412, 0.9806, 0.8172], ["C", "2a", 0.3681, 0.9723, 0.7653], ["C", "2a", 0.52, 0.4696, 0.1477], ["C", "2a", 0.4648, 0.9751, -0.0095], ["O", "2a", 0.2191, 0.0509, 0.4405], ["O", "2a", 0.2772, 0.704, 0.2982], ["O", "2a", 0.2994, 0.2743, 0.3116], ["O", "2a", 0.44, 0.6695, 0.4596], ["O", "2a", 0.5058, 0.9693, 0.3121]], "relaxed_in": "r²SCAN+rVV10", "starting_structure": "a measured one from the Crystallography Open Database"}, "values": {"mean_charges_e": {"N": -1.34, "H": 0.19, "Zn": 1.37, "C": 0.33, "O": -1.26}, "charges_of_unlike_sites_e": {"H1": 0.12, "H2": 0.1, "H3": 0.06, "H4": 0.07, "H5": 0.1, "H6": 0.08, "H7": 0.12, "H8": 0.14, "H9": 0.09, "H10": 0.13, "H11": 0.63, "H12": 0.64, "C1": 0.59, "C2": 0.0, "C3": -0.03, "C4": -0.03, "C5": -0.03, "C6": 0.53, "C7": -0.01, "C8": -0.09, "C9": -0.06, "C10": 1.68, "C11": 0.51, "C12": 1.78, "C13": -0.01, "C14": -0.03, "C15": -0.02, "C16": 0.55}, "mean_basin_volumes_Å3": {"N": 13.9, "H": 5.5, "Zn": 9.5, "C": 10.0, "O": 16.6}}, "ground_state": {"method": "r²SCAN+rVV10", "program": "our DFT code", "energy_above_hull_meV_per_atom": 189, "magnetic_order": "none"}, "notes_on_the_results": {"notes": ["The remaining notes are on the crystal's structure and ground state.", "The crystal's relaxation moved far from the starting structure.", "Its volume ends 7% smaller than in the measured structure from which it began. The calculation leaves out thermal and zero-point expansion."]}, "run_times": {"this_property": ["Our DFT code, r²SCAN+rVV10 single point with Bader charges (72 atoms, 54 k-points): 54 s on 16 vCPUs (AMD EPYC)."]}}